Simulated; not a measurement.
{"material": "amorphous SiO₂/largely crystalline HfO₂ with an oxide layer of 50% Mo and 50% Zr", "family": "dipole layers between amorphous silica and largely crystalline hafnia", "design": {"dopant": "Zr", "codopant": "Mo", "share": 50}, "added_cations_1e14_per_cm2": {"Mo": 3.63, "Zr": 3.63}, "method": "Learned potentials made this structure. NEP89 quenched the two films, and PET-MAD relaxed them, and then, with every mass set to 25 u, melted the middle of the stack at 5000 K, held it at 3200 K for 4.5 ps, cooled it to 1400 K in 9 ps and then to 100 K, and relaxed it. r²SCAN at 500 eV (PAW, Γ point, dipole correction) then relaxed it for up to 12 steps, towards 0.12 eV/Å. Atoms tagged 0 stayed where the potentials put them, and those tagged 2 moved as one body. The undoped stacks' and crystalline oxides' values were calculated beforehand in the DFT code, with the same PAW files. A threshold shift is the vacuum step of a blank, which is the same stack with a layer of HfO₂, less this stack's.", "check_against_measurements": "This method missed its check: for six elements, differences between mean shifts were 0.32 V off, where 0.25 was allowed and predicting no change gives 0.44. That supports a large change's direction, and not its size. The other quantities are unchecked. No measured shift was compared for Mo. No measured shift was compared for Zr.", "limits": "There is no silicon channel, gate metal or fixed charge, and the layer was put at the interface by hand. The potentials have no explicit long-range electrostatics. PET-MAD's energies favour large dipoles more than r²SCAN's do, so it probably exaggerates differences between layers. The slab's free faces can set its gap. The melt's height is fixed by an assumed volume for each oxide, which the added thickness mostly repeats.", "note": "This is one small glass. Its step scatters from glass to glass by 0.6 to 1.2 V, depending on the layer, so only the mean of many is a prediction. A state's shares are as the DFT code divides it among the atoms, and another division would give other shares.", "zero_of_the_shifts": "The blank only adds HfO₂ to HfO₂, which should shift nothing, yet its vacuum step lies 0.26 ± 0.05 V from that of the stack with no layer, for an unknown cause. So the zero of these shifts is unsure by about that much, and those from the blank were mostly more negative than the measured ones. This layer's mean shift is negative from the blank and positive from the stack with no layer, so the calculation doesn't show which way it moves a threshold.", "threshold_shift_of_all_cells_V": {"mean": -0.153, "standard_error": 0.071, "cells": 123, "mean_from_the_stack_with_no_layer": 0.115}, "r2SCAN": {"vacuum_step_hafnia_less_silica_eV": -1.316, "slab_gap_eV": 0.983, "highest_filled_state_shares": {"Si": 0.06, "O": 0.91, "Hf": 0.0, "Zr": 0.0, "Mo": 0.02}, "lowest_empty_state_shares": {"Si": 0.01, "O": 0.43, "Hf": 0.01, "Zr": 0.01, "Mo": 0.54}, "threshold_shift_V": -0.601, "largest_force_left_eV_per_angstrom": 0.098, "dopants": {"Mo": {"effective_coordination_number": 4.03, "oxygen_bond_angstrom": 1.787, "share_of_its_oxygens_on_Si": 0.18, "share_of_its_oxygens_on_Hf": 0.47}, "Zr": {"effective_coordination_number": 4.84, "oxygen_bond_angstrom": 2.064, "share_of_its_oxygens_on_Si": 0.2, "share_of_its_oxygens_on_Hf": 0.55}}, "Si_O_Si_bridges": 44, "oxygens_on_one_Si": 8, "O_O_bonds": 0}, "structure_from_the_learned_potentials": {"cell_angstrom": [10.5, 10.5, 30.0], "elements": "Si Si O O Si O Si O O O O O Si O O O Si O O O O Si O O Si O O O O O Si O O O O O O Si O O Si O O O Si O O O O O O Si O Si O O O Si O Si Si O Si Si Si Si Si O Si O Si O O O O Hf O Hf O O Hf O O Hf Hf Hf O Hf Hf O Hf O O O O O O O O Hf Hf O O O Hf Hf O Hf O O O O O Hf O O Hf Hf O O O Hf O O O O O Hf O O O Hf Hf O O O O Hf Hf Hf O O O O Zr O Zr O Mo O O O Mo O Mo O O O O O Mo Zr O O O O Zr O O O O O", "tags": "1110110010101001010011110011100110001110111001110010000001111010000001102221222211111211211112222121222122122211211222111121112111222122112121211111111111111111111111111111", "positions_angstrom": [[8.108, 8.152, 11.172], [10.019, 4.353, 11.679], [9.297, 7.758, 10.1], [8.092, 8.083, 7.821], [0.124, 2.543, 9.154], [9.222, 10.292, 14.365], [3.524, 4.917, 7.846], [3.116, 3.634, 6.902], [1.683, 9.792, 10.179], [4.098, 6.416, 5.354], [4.216, 3.246, 11.451], [0.769, 2.7, 5.925], [0.756, 0.299, 11.042], [2.774, 8.664, 6.324], [2.64, 6.227, 7.487], [7.667, 1.509, 9.771], [5.498, 5.743, 5.987], [0.051, 3.661, 10.293], [1.29, 6.825, 5.399], [4.812, 10.078, 5.918], [3.979, 8.504, 10.578], [4.451, 4.696, 10.697], [0.588, 5.187, 12.417], [3.687, 0.632, 10.812], [6.309, 0.128, 6.113], [5.06, 5.32, 7.493], [3.06, 4.758, 16.384], [4.099, 5.997, 11.576], [3.465, 4.64, 9.419], [6.863, 2.955, 7.556], [2.055, 2.389, 6.882], [5.171, 2.069, 9.283], [8.63, 8.171, 12.722], [10.346, 6.828, 7.74], [1.585, 2.335, 8.44], [8.13, 5.674, 8.834], [9.506, 3.135, 12.799], [7.371, 0.67, 11.134], [5.96, 1.235, 11.694], [6.619, 6.899, 5.931], [2.046, 8.427, 14.073], [1.487, 1.321, 12.116], [7.006, 6.988, 10.931], [3.594, 10.123, 8.354], [2.75, 7.057, 6.094], [8.502, 4.878, 11.324], [6.029, 4.693, 10.277], [7.426, 9.589, 10.833], [6.418, 1.572, 5.353], [9.166, 7.465, 5.499], [8.361, 0.993, 12.35], [3.431, 10.082, 6.747], [10.021, 4.987, 5.988], [7.791, 7.989, 6.213], [2.642, 0.963, 6.383], [6.151, 4.342, 5.379], [6.517, 0.387, 7.698], [3.905, 7.574, 11.939], [10.368, 1.129, 9.958], [3.275, 9.83, 9.929], [4.734, 1.839, 10.822], [9.66, 3.036, 7.909], [7.417, 5.513, 10.328], [9.029, 7.041, 8.66], [10.364, 6.546, 6.129], [6.956, 3.012, 5.923], [6.589, 1.735, 8.583], [8.534, 3.008, 5.526], [9.867, 3.431, 6.334], [8.246, 4.383, 16.875], [9.783, 9.13, 13.336], [7.341, 9.453, 5.66], [5.962, 7.438, 24.64], [8.354, 9.186, 22.633], [3.154, 0.437, 24.588], [2.779, 1.957, 20.52], [5.632, 2.187, 22.829], [9.771, 0.434, 23.118], [5.961, 0.438, 24.641], [3.104, 9.188, 22.631], [7.991, 5.748, 20.526], [9.715, 1.108, 16.885], [6.952, 3.959, 20.801], [2.839, 9.108, 20.468], [7.892, 2.413, 17.247], [7.105, 9.186, 24.218], [9.51, 3.935, 21.003], [5.466, 0.491, 19.158], [4.52, 7.437, 23.114], [2.854, 7.652, 15.295], [0.217, 7.401, 19.212], [9.166, 2.64, 18.843], [6.695, 2.39, 18.925], [5.632, 5.686, 22.828], [3.104, 2.188, 22.631], [0.712, 0.434, 24.644], [3.104, 5.69, 22.632], [6.549, 5.679, 18.982], [8.402, 3.938, 24.592], [2.776, 5.656, 20.582], [1.857, 5.684, 24.219], [5.961, 3.938, 24.642], [0.382, 9.186, 22.831], [4.354, 9.299, 19.086], [7.106, 5.686, 24.219], [1.857, 2.185, 24.219], [1.476, 5.618, 18.934], [7.106, 2.186, 24.219], [0.712, 3.935, 24.647], [3.152, 3.937, 24.587], [6.796, 8.942, 18.619], [0.457, 6.687, 16.988], [8.353, 2.188, 22.634], [5.417, 7.413, 19.19], [9.488, 7.48, 20.938], [3.153, 7.438, 24.59], [9.769, 7.435, 23.119], [4.52, 3.938, 23.114], [4.309, 0.496, 20.983], [1.789, 0.257, 20.456], [4.617, 7.302, 17.13], [0.184, 4.012, 19.359], [0.381, 5.685, 22.832], [1.295, 2.174, 18.739], [4.168, 2.133, 19.025], [4.229, 7.359, 20.902], [0.381, 2.185, 22.834], [2.627, 6.718, 17.334], [4.239, 4.03, 20.973], [1.616, 7.429, 20.796], [0.713, 7.435, 24.644], [1.858, 9.184, 24.218], [9.769, 3.935, 23.12], [9.389, 8.917, 18.698], [8.402, 7.437, 24.593], [8.403, 0.436, 24.591], [6.954, 7.524, 20.664], [8.258, 9.21, 20.446], [4.521, 0.438, 23.116], [8.144, 2.148, 20.564], [5.632, 9.188, 22.828], [6.947, 0.379, 20.461], [8.353, 5.689, 22.634], [3.969, 5.707, 18.915], [5.434, 3.984, 19.366], [8.307, 7.233, 16.581], [2.225, 1.426, 13.94], [5.546, 3.424, 16.774], [0.741, 2.065, 17.033], [0.428, 8.356, 14.195], [4.928, 7.946, 13.154], [0.367, 1.916, 14.62], [4.431, 4.049, 15.558], [9.433, 5.703, 19.024], [9.164, 1.725, 13.849], [0.333, 3.792, 16.946], [1.714, 3.803, 20.684], [2.498, 10.02, 14.164], [9.358, 0.464, 20.987], [8.016, 2.278, 15.029], [9.357, 5.802, 16.441], [7.855, 9.296, 17.0], [6.479, 8.828, 15.622], [5.237, 5.45, 14.804], [6.948, 0.596, 17.245], [2.448, 7.843, 12.623], [5.098, 7.585, 15.122], [3.811, 2.8, 14.4], [9.574, 5.553, 14.807], [2.038, 8.227, 18.495], [2.205, 1.534, 16.219], [10.404, 9.834, 12.018]]}, "structure_after_r2SCAN": {"cell_angstrom": [10.5, 10.5, 30.0], "elements": "Si Si O O Si O Si O O O O O Si O O O Si O O O O Si O O Si O O O O O Si O O O O O O Si O O Si O O O Si O O O O O O Si O Si O O O Si O Si Si O Si Si Si Si Si O Si O Si O O O O Hf O Hf O O Hf O O Hf Hf Hf O Hf Hf O Hf O O O O O O O O Hf Hf O O O Hf Hf O Hf O O O O O Hf O O Hf Hf O O O Hf O O O O O Hf O O O Hf Hf O O O O Hf Hf Hf O O O O Zr O Zr O Mo O O O Mo O Mo O O O O O Mo Zr O O O O Zr O O O O O", "tags": "1110110010101001010011110011100110001110111001110010000001111010000001102221222211111211211112222121222122122211211222111121112111222122112121211111111111111111111111111111", "positions_angstrom": [[8.078, 8.132, 11.14], [10.042, 4.398, 11.634], [9.289, 7.758, 10.096], [8.092, 8.083, 7.821], [0.125, 2.546, 9.142], [9.103, 10.228, 14.316], [3.524, 4.917, 7.846], [3.116, 3.634, 6.902], [1.675, 9.805, 10.146], [4.098, 6.416, 5.354], [4.204, 3.187, 11.434], [0.769, 2.7, 5.925], [0.734, 0.3, 11.003], [2.774, 8.664, 6.324], [2.64, 6.227, 7.487], [7.685, 1.507, 9.739], [5.498, 5.743, 5.987], [0.074, 3.671, 10.271], [1.29, 6.825, 5.399], [4.812, 10.078, 5.918], [3.937, 8.403, 10.408], [4.45, 4.627, 10.671], [0.593, 5.275, 12.336], [3.754, 0.527, 10.85], [6.309, 0.128, 6.113], [5.06, 5.32, 7.493], [3.075, 4.744, 16.095], [4.088, 5.932, 11.533], [3.457, 4.589, 9.404], [6.863, 2.955, 7.556], [2.055, 2.389, 6.882], [5.168, 2.029, 9.29], [8.604, 8.139, 12.678], [10.346, 6.828, 7.74], [1.585, 2.335, 8.44], [8.13, 5.674, 8.834], [9.575, 3.176, 12.76], [7.388, 0.657, 11.087], [6.012, 1.251, 11.697], [6.619, 6.899, 5.931], [2.031, 8.372, 13.873], [1.481, 1.322, 12.05], [6.986, 6.96, 10.9], [3.594, 10.123, 8.354], [2.75, 7.057, 6.094], [8.496, 4.853, 11.298], [6.03, 4.638, 10.266], [7.396, 9.573, 10.813], [6.418, 1.572, 5.353], [9.166, 7.465, 5.499], [8.478, 1.001, 12.198], [3.431, 10.082, 6.747], [10.021, 4.987, 5.988], [7.791, 7.989, 6.213], [2.642, 0.963, 6.383], [6.151, 4.342, 5.379], [6.517, 0.387, 7.698], [3.85, 7.518, 11.784], [10.346, 1.128, 9.925], [3.264, 9.796, 9.9], [4.748, 1.782, 10.828], [9.66, 3.036, 7.909], [7.404, 5.485, 10.308], [9.029, 7.041, 8.66], [10.364, 6.546, 6.129], [6.956, 3.012, 5.923], [6.589, 1.735, 8.583], [8.534, 3.008, 5.526], [9.867, 3.431, 6.334], [8.254, 4.477, 16.495], [9.744, 9.119, 13.285], [7.341, 9.453, 5.66], [5.917, 7.507, 24.253], [8.31, 9.256, 22.246], [3.11, 0.506, 24.201], [2.738, 1.993, 20.138], [5.588, 2.257, 22.442], [9.727, 0.503, 22.731], [5.917, 0.507, 24.254], [3.06, 9.258, 22.244], [7.968, 5.812, 20.144], [9.517, 1.025, 16.661], [6.918, 4.045, 20.443], [2.824, 9.161, 20.08], [7.781, 2.532, 16.929], [7.061, 9.256, 23.831], [9.489, 4.013, 20.614], [5.455, 0.551, 18.751], [4.475, 7.507, 22.727], [2.87, 7.574, 15.036], [0.18, 7.459, 18.834], [9.095, 2.736, 18.472], [6.644, 2.45, 18.626], [5.588, 5.756, 22.441], [3.059, 2.258, 22.244], [0.668, 0.503, 24.257], [3.059, 5.76, 22.244], [6.527, 5.756, 18.62], [8.358, 4.008, 24.205], [2.741, 5.713, 20.205], [1.813, 5.754, 23.832], [5.917, 4.008, 24.255], [0.338, 9.255, 22.444], [4.333, 9.363, 18.695], [7.062, 5.756, 23.832], [1.813, 2.254, 23.831], [1.44, 5.661, 18.554], [7.062, 2.256, 23.832], [0.667, 4.005, 24.259], [3.108, 4.006, 24.2], [6.821, 9.076, 18.262], [0.418, 6.673, 16.59], [8.309, 2.258, 22.247], [5.44, 7.523, 18.832], [9.462, 7.55, 20.548], [3.109, 7.507, 24.203], [9.725, 7.504, 22.732], [4.476, 4.008, 22.727], [4.262, 0.554, 20.599], [1.753, 0.284, 20.098], [4.636, 7.352, 16.817], [0.16, 4.054, 18.975], [0.337, 5.755, 22.445], [1.177, 2.138, 18.477], [4.116, 2.198, 18.644], [4.211, 7.431, 20.522], [0.337, 2.255, 22.446], [2.624, 6.733, 17.002], [4.202, 4.109, 20.602], [1.586, 7.484, 20.407], [0.669, 7.504, 24.256], [1.814, 9.253, 23.83], [9.725, 4.004, 22.732], [9.395, 8.993, 18.312], [8.358, 7.507, 24.206], [8.359, 0.505, 24.204], [6.941, 7.603, 20.295], [8.231, 9.29, 20.042], [4.477, 0.508, 22.728], [8.095, 2.208, 20.2], [5.588, 9.257, 22.441], [6.904, 0.445, 20.101], [8.309, 5.759, 22.246], [3.941, 5.775, 18.55], [5.397, 4.066, 19.012], [8.252, 7.402, 16.281], [2.283, 1.342, 13.857], [5.627, 3.531, 16.535], [0.623, 1.923, 16.777], [0.428, 8.366, 14.102], [4.884, 7.993, 12.941], [0.36, 1.77, 14.501], [4.47, 4.072, 15.297], [9.406, 5.763, 18.639], [9.17, 1.737, 13.722], [0.325, 3.642, 16.55], [1.689, 3.861, 20.293], [2.556, 9.938, 13.957], [9.321, 0.542, 20.59], [7.909, 2.301, 14.773], [9.264, 5.96, 16.061], [7.907, 9.521, 16.594], [6.468, 8.969, 15.306], [5.246, 5.452, 14.496], [6.801, 0.713, 16.902], [2.376, 7.78, 12.418], [5.171, 7.626, 14.874], [3.874, 2.724, 14.252], [9.379, 5.768, 14.408], [2.012, 8.262, 18.098], [2.136, 1.323, 16.062], [10.391, 9.829, 11.982]]}, "run_times": ["melt and quench of 2 cells with the learned potential PET-MAD, 64 runs (172 atoms): 2,144 to 6,633 s each on 4 vCPUs (AMD EPYC, Intel Xeon).", "r²SCAN relaxation, 127 runs (172 atoms): 118 to 975 s each on 16 vCPUs (AMD EPYC, Intel Xeon).", "HSE06 single point, 4 runs (172 atoms): 532 to 841 s each on 16 vCPUs (AMD EPYC)."]}